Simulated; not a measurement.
{"formula": "Cs3Bi2I6Cl3", "space_group": "P-3m1", "property": "relaxed structure and ground state", "method": {"name": "MS2", "program": "VASP 6.6.1", "in_general": "The crystal is relaxed with density functional theory in VASP, a plane-wave PAW code, using MS2, a meta-GGA functional, with spin. DFT starts from a learned potential's guess (PET-MAD or PET-OMat) where that lies near the starting structure, and from the starting structure too where the guess goes far. A few collinear magnetic orders are tried wherever a moment survives, and the relaxation keeps the starting symmetry unless such an order lowers it. All this is at 0 K, for perfectly ordered crystals, without zero-point energy, spin–orbit coupling, a Hubbard U or long-range dispersion forces. VASP gives the energies, forces and stresses, and our own optimiser moves the atoms and the cell, with the stress corrected for the finite cutoff. In our tests, runs on one structure settled in states up to 0.17 eV per atom apart, and volumes were up to 8% too small.", "caveats": ["Spin–orbit coupling, which is left out, may narrow this gap. In our tests on 266 insulators with bismuth, pooled over methods from PBE and r²SCAN to hybrids and G₀W₀, it took 0.45 eV off the gap in the median, and up to 1.7."]}, "values": {"volume_Å3_per_atom": 43.33, "density_g_per_cm3": 4.61, "formation_energy_eV_per_atom": -1.191, "band_gap_eV": 2.27, "least_direct_gap_eV": 2.3, "magnetic_order": "none"}, "structure": {"cell": {"a": 8.325, "c": 10.106}, "sites": [["Cs", "1a", 0, 0, 0], ["Cs", "2d", "1/3", "2/3", 0.3115], ["Bi", "2d", "1/3", "2/3", 0.8383], ["I", "6i", 0.1653, 0.8347, 0.6747], ["Cl", "3e", 0.5, 0, 0]], "relaxed_in": "MS2", "starting_structure": "a calculated one, made by putting other elements into a structure from the Materials Project or the Crystallography Open Database and relaxing it with the learned potential PET-OMat", "before_relaxation": {"space_group": "P-3m1", "cell": {"a": 8.418, "c": 10.367}, "sites": [["Cs", "1a", 0, 0, 0], ["Cs", "2d", "1/3", "2/3", 0.3162], ["Bi", "2d", "1/3", "2/3", 0.8423], ["I", "6i", 0.1659, 0.8341, 0.679], ["Cl", "3e", 0.5, 0, 0]]}}, "notes_on_the_results": {"notes": ["Relaxed Cs₃Bi₂I₆Cl₃: space group P-3m1, 14 atoms in the primitive cell, 43.33 Å³ per atom, 4.61 g/cm³", "Neighbours: Cs1 has 6 I at 4.06 Å and 6 Cl at 4.16 Å [CsI₆Cl₆ cuboctahedron]. Cs2 has 3 Cl at 3.96 Å and 9 I (6 at 4.16 and 3 at 4.40 Å) [CsCl₃I₉ cuboctahedron]. Bi has 3 Cl at 2.91 Å and 3 I at 2.93 Å. I has 1 Bi at 2.93 Å and 4 Cs (1 at 4.06, 2 at 4.16 and 1 at 4.40 Å). Cl has 2 Bi at 2.91 Å (180° apart) and 4 Cs (2 at 3.96 and 2 at 4.16 Å).", "Formation energy: −1.191 eV per atom, from bcc Cs (space group Im-3m), rhombohedral Bi (space group R-3m), solid I₂ (space group Cmce) and Cl₂ molecules.", "Magnetism: no moments survive from a start with parallel spins.", "Band gap (MS2): 2.27 eV, indirect, from a point near k = (0.13, 0.07, 0) to Γ. At their nearest, the two edges' k-points lie 0.15 Å⁻¹ apart. The least direct gap is 2.30 eV, at Γ. Spin–orbit coupling, which is left out, may narrow this gap. In our tests on 266 insulators with bismuth, pooled over methods from PBE and r²SCAN to hybrids and G₀W₀, it took 0.45 eV off the gap in the median, and up to 1.7. Here k is in the reciprocal axes of the conventional cell."]}, "run_times": {"this_calculation": ["The learned potential PET-MAD, first guess at the structure, which DFT may not use (14 atoms): 13 s on 4 vCPUs (Intel Xeon).", "VASP, MS2 single point (14 atoms, 18 k-points, spin-polarised, light settings): 6.7 min on 4 vCPUs (AMD EPYC).", "The learned potential PET-OMat, finite-difference Hessian to precondition DFT's relaxation, 2 runs (14 atoms): 9 s each on 4 vCPUs (Intel Xeon).", "VASP, MS2 relaxation, 2 runs (14 atoms): 4.4 min (18 k-points, 4 steps) and 6.5 min (36 k-points, 3 steps) on 16 vCPUs (AMD EPYC).", "VASP, MS2 single point with band energies (14 atoms, 18 k-points, bands at 75 k-points): 15 min on 16 vCPUs (AMD EPYC).", "Together these used 7.5 vCPU-hours."]}}